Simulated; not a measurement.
{"formula": "CsBa2SnS4Cl", "space_group": "P2_1/c", "property": "relaxed structure and ground state", "method": {"name": "B3LYP", "program": "dft", "in_general": "The crystal is relaxed with density functional theory in a plane-wave PAW code, using B3LYP, a hybrid functional that was fitted to molecules, with a fifth of exact exchange, with spin. DFT starts from a learned potential's guess (PET-MAD or PET-OMat) where that lies near the starting structure, and from the starting structure too where the guess goes far. A few collinear magnetic orders are tried wherever a moment survives, and the relaxation keeps the starting symmetry unless such an order lowers it. All this is at 0 K, for perfectly ordered crystals, without zero-point energy, spin–orbit coupling, a Hubbard U or long-range dispersion forces. Here r²SCAN relaxes each crystal first and searches its magnetic orders. B3LYP then relaxes it again on a coarser k-mesh, and its energy is corrected to the usual mesh by the change that r²SCAN shows between the two. In HSE06, where we tested it, that leaves an error of about 2 meV per atom in an insulator, and up to 20 in a metal. Where both functionals give a crystal no moments and a gap of over 0.15 eV, and r²SCAN shows that the coarser mesh displaces its structure, that is corrected in the same way."}, "values": {"volume_Å3_per_atom": 33.4, "density_g_per_cm3": 3.81, "formation_energy_eV_per_atom": -1.772, "band_gap_eV": 3.87, "least_direct_gap_eV": 3.88, "magnetic_order": "none"}, "structure": {"cell": {"a": 10.139, "b": 9.124, "c": 13.002, "beta": 91.27}, "sites": [["Cs", "4e", 0.023, 0.0914, 0.3264], ["Ba", "4e", 0.2492, 0.599, 0.479], ["Ba", "4e", 0.4794, 0.0975, 0.3195], ["Sn", "4e", 0.2599, 0.1864, 0.5976], ["S", "4e", 0.0636, 0.1766, 0.0576], ["S", "4e", 0.2844, 0.1235, 0.7782], ["S", "4e", 0.2878, 0.5333, 0.9982], ["S", "4e", 0.4433, 0.1549, 0.0649], ["Cl", "4e", 0.2873, 0.6678, 0.7201]], "relaxed_in": "B3LYP", "starting_structure": "a measured one from the Crystallography Open Database", "before_relaxation": {"space_group": "P2_1/c", "cell": {"a": 9.946, "b": 8.793, "c": 12.532, "beta": 90.75}, "sites": [["Cs", "4e", 0.0214, 0.0842, 0.3283], ["Ba", "4e", 0.2477, 0.602, 0.4766], ["Ba", "4e", 0.4796, 0.0921, 0.3224], ["Sn", "4e", 0.2576, 0.1886, 0.5996], ["S", "4e", 0.0596, 0.1749, 0.0592], ["S", "4e", 0.2813, 0.1278, 0.7847], ["S", "4e", 0.2826, 0.5386, 0.9997], ["S", "4e", 0.4465, 0.1598, 0.0626], ["Cl", "4e", 0.2836, 0.6718, 0.726]]}}, "measured": ["Measured at 153 K: a = 9.946 Å, b = 8.793 Å, c = 12.532 Å and β = 90.75° (Li et al., Journal of Solid State Chemistry, 2015; COD 1561913). The relaxed volume is 9.7% larger. In the measured cell, the relaxed fractional coordinates put every atom within 0.10 Å of its measured place."], "notes_on_the_results": {"notes": ["Relaxed CsBa₂SnS₄Cl: space group P2_1/c, 36 atoms in the primitive cell, 33.40 Å³ per atom, 3.81 g/cm³", "Neighbours: Cs has 7 S at 3.61 to 4.18 Å, 2 Cl at 3.85 and 3.87 Å and 1 Sn at 3.97 Å. Ba1 has 2 Cl at 3.21 and 4.01 Å and 6 S at 3.22 to 3.39 Å. Ba2 has 2 Cl at 3.24 and 3.35 Å, 6 S (5 at 3.26 to 3.40 and 1 at 3.93 Å) and 1 Sn at 3.84 Å [1 more S at 4.37 Å]. Sn has 4 S (2 at 2.40, 1 at 2.41 and 1 at 2.42 Å) [SnS₄ tetrahedron, angles 105 to 115°]. S1 has 1 Sn at 2.40 Å, 2 Ba at 3.27 and 3.32 Å and 3 Cs (1 at 3.61, 1 at 3.69 and 1 at 4.18 Å). S2 and S3 have 1 Sn at 2.41 to 2.42 Å, 3 Ba at 3.26 to 3.40 Å and 2 Cs at 3.64 to 3.97 Å. S4 has 1 Sn at 2.40 Å and 4 Ba (2 at 3.22, 1 at 3.36 and 1 at 3.93 Å). Cl has 4 Ba (3 at 3.21 to 3.35 and 1 at 4.01 Å) and 2 Cs at 3.85 and 3.87 Å.", "Formation energy: −1.772 eV per atom, from bcc Cs (space group Im-3m), bcc Ba (space group Im-3m), grey Sn (space group Fd-3m), orthorhombic S₈ (space group Fddd) and Cl₂ molecules.", "Magnetism: no moments.", "r²SCAN had relaxed the crystal to 31.47 Å³ per atom.", "Band gap (B3LYP): 3.87 eV, indirect, from the zone-boundary point k = (0, 0.5, 0.5) to Γ. The least direct gap is 3.88 eV, at Γ. On this structure r²SCAN's gap is 2.96 eV, and its least direct gap is 3.00 eV. Here k is in the reciprocal axes of the conventional cell."]}, "run_times": {"this_calculation": ["The learned potential PET-MAD, first guess at the structure, which DFT may not use (36 atoms): 11 s on 4 vCPUs (Intel Xeon).", "r²SCAN single point, 3 runs (36 atoms): from 13 s to 22 s (both of those: 36 k-points) on 16 vCPUs, summing to 54 s.", "r²SCAN single point (36 atoms, 4 k-points): 15 s on 4 vCPUs (AMD EPYC).", "r²SCAN relaxation (36 atoms, 12 k-points, 5 steps): 14 s on 16 vCPUs (AMD EPYC).", "B3LYP relaxation (36 atoms, 4 k-points, 6 steps): 91 s on 32 vCPUs (Intel Xeon).", "r²SCAN single point with band energies, 2 runs (36 atoms, 8 k-points): 34 s (bands at 35 k-points) and 42 s (bands at 23 k-points) on 16 vCPUs (Intel Xeon).", "B3LYP single point with band energies (36 atoms, 4 k-points, bands at 2 k-points): 50 s on 32 vCPUs (Intel Xeon).", "Together these used 1.9 vCPU-hours."]}}